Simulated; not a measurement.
{"formula": "Ca2Nb3O8", "space_group": "C2/m", "property": "electronic permittivity and Born charges", "method": {"name": "HSE06 perturbation theory, with the ions held, on the structure from r²SCAN, in its magnetic order and averaged over that order's domains", "program": "dft", "known_error": "In our tests of HSE06 on 15 magnetic insulators, beside four in which it gave no value or didn't finish, the electronic permittivity was typically 6% from the measured one, and no crystal's mean error was much over 10%, except in two compounds of Eu, whose values were 20 and 51% too high, but no tested crystal had a moment on a 4d or 5d metal."}, "notes": ["The indices and the reflectance, at normal incidence, hold well below the gap and above the vibrations, and the polarisability is by Clausius and Mossotti's relation. A single permittivity is a mean over directions, and the single index and the reflectance follow from the mean electronic permittivity. The principal indices are listed lowest first, and the birefringence is their spread.", "Tensors have x along a and y in the plane of a and b, and a Born tensor is that of the atom at its site's listed position, with a row for each direction of the field. An element's sites are numbered in the structure's order.", "The structure's stability wasn't tested in HSE06.", "The remaining notes are on the crystal's structure and ground state.", "r²SCAN can choose the wrong magnetic order, or give one to a crystal that really has none."], "caution": "Some of these results are doubtful; see the notes after them.", "values": {"electronic_permittivity": 5.38, "refractive_index": 2.32, "principal_refractive_indices": [1.854, 2.506, 2.534], "birefringence": 0.68, "reflectance_below_the_gap": 0.158, "electronic_polarisability_Å3_per_formula_unit": 24.5, "electronic_permittivity_tensor": [[3.8, 0, -0.95], [0, 6.42, 0], [-0.95, 0, 5.91]], "born_charges_e": [{"site": "Ca", "mean": 2.66, "tensor": [[3.29, 0, 0.29], [0, 2.1, 0], [0.51, 0, 2.58]]}, {"site": "Nb1", "mean": 3.98, "tensor": [[4.09, 0, -0.96], [0, 3.64, 0], [-2.37, 0, 4.21]]}, {"site": "Nb2", "mean": 4.14, "tensor": [[2.67, 0, -0.7], [0, 3.96, 0], [-0.91, 0, 5.78]]}, {"site": "O1", "mean": -2.51, "tensor": [[-1.48, 0, 0.29], [0, -2.45, 0], [-0.07, 0, -3.59]]}, {"site": "O2", "mean": -1.48, "tensor": [[-2.29, 0, 0.53], [0, -0.79, 0], [0.52, 0, -1.36]]}, {"site": "O3", "mean": -2.4, "tensor": [[-2.12, -0.57, 0.04], [-0.87, -2.32, 0.53], [0.56, 0.59, -2.76]]}]}, "structure": {"cell": {"a": 11.697, "b": 6.112, "c": 5.213, "beta": 111.8}, "sites": [["Ca", "4i", 0.268, 0, 0.8267], ["Nb", "2a", 0, 0, 0], ["Nb", "4h", 0, 0.2837, 0.5], ["O", "4i", 0.0976, 0, 0.4156], ["O", "4i", 0.3826, 0, 0.5625], ["O", "8j", 0.1077, 0.2241, 0.8982]], "relaxed_in": "r²SCAN", "starting_structure": "a calculated one from the Open Quantum Materials Database"}, "ground_state": {"method": "r²SCAN", "program": "dft", "energy_above_hull_meV_per_atom": 103, "magnetic_order": "antiferromagnetic"}, "notes_on_the_results": {"notes": ["Where the gap without exact exchange is narrow or closed, as it is here, HSE06's electronic permittivity can be far off.", "The remaining notes are on the crystal's structure and ground state.", "Without a U, the gap in r²SCAN of a compound with moments on an open d shell can be several times too narrow."]}, "run_times": {"this_property": ["HSE06 single point (26 atoms, 30 k-points, spin-polarised): 1.9 min on 16 vCPUs (AMD EPYC).", "HSE06 DFPT permittivity and Born charges with their ground state (26 atoms, 30 k-points, spin-polarised): 63 min on 32 vCPUs (AMD EPYC).", "Together these used 34 vCPU-hours."]}}